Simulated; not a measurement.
{"formula": "SrIn2As2", "space_group": "P6_3/mmc", "property": "lattice thermal conductivity", "of": {"temperature_K": 600}, "method": {"name": "the phonons' Boltzmann equation with three-phonon, four-phonon and isotope scattering but none by electrons, and wave-like tunnelling between branches, on forces from r²SCAN+rVV10", "program": "The DFT code, phono3py 4.13 and FourPhonon 1.3, with our own scripts for the force constants", "known_error": "In our test of r²SCAN near 300 K on 44 crystals that are bonded in three dimensions, it lay typically 13% above single crystals' measured values and 50% above polycrystals', and one in ten was off by a factor of 2. None of those was a metal or a magnet, or held hydrogen."}, "notes": ["The crystal is taken as perfectly ordered, and any mixing of its elements on one kind of site, as in a solid solution, would usually lower the conductivity, and greatly if their masses differ widely.", "The conductivity is a mean over directions, for the perfect lattice as it is at 0 K, whether or not that survives to this temperature.", "The force constants were fitted to the forces in 68 randomly displaced supercells, without the long-range forces of Born charges, which need a gap.", "The strongest bonds set the cubic forces' share, which says little of a loosely held atom.", "The carriers' medians are weighted by the heat that each mode carries, and that of the free path needn't be the product of the other two. These medians follow whichever modes still carry the heat, so more scattering can raise them.", "Branches are counted from the lowest at each wavevector.", "The phonons' mesh has 867 wavevectors, and a listed mode's share of the heat is that of all its equivalent wavevectors together. The modes nearest Γ also stand for the longer waves that the mesh misses, so their shares, and those of the lowest frequencies, depend on the mesh.", "Tunnelling between branches is in the conductivity, and is left out of the shares of the heat and of the medians.", "The heat capacity and the diffusivity too are the vibrations' alone.", "The supercells' electrons are smeared by 0.2 eV, which weakens any anomaly that comes from the Fermi surface.", "Wavevectors q are in the reciprocal axes of the conventional cell."], "caution": "Some of these results are doubtful; see the notes after them.", "structure": {"cell": {"a": 4.229, "c": 18.13}, "sites": [["Sr", "2a", 0, 0, 0], ["In", "4f", "1/3", "2/3", 0.1733], ["As", "4f", "1/3", "2/3", 0.6087]], "relaxed_in": "r²SCAN+rVV10", "starting_structure": "a calculated one from the Materials Project"}, "values": {"conductivity_W_per_m_K": 2.6, "conductivity_by_axis_W_per_m_K": {"a": 2.8, "b": 2.8, "c": 2.1}, "isotopically_pure_conductivity_W_per_m_K": 2.6, "conductivity_in_100_nm_grains_W_per_m_K": 1.9, "conductivity_by_axis_within_one_100_nm_grain_W_per_m_K": {"a": 2.1, "b": 2.1, "c": 1.5}, "frequency_below_which_heat_is_carried_in_100_nm_grains_cm-1": {"50%": 57, "90%": 120}, "percent_of_heat_by_the_lowest_three_branches_in_100_nm_grains": 40, "lattice_thermal_diffusivity_mm2_per_s": 1.8, "isochoric_heat_capacity_MJ_per_m3_K": 1.46, "heat_carriers": {"median_free_path_nm": 18, "median_speed_km_per_s": 2.0, "median_lifetime_ps": 10, "percent_of_heat_capacity_that_carries_half_the_heat": 1.9}, "frequency_below_which_heat_is_carried_cm-1": {"50%": 46, "90%": 112}, "percent_of_heat_by_frequency_cm-1": {"0 to 20": 15, "20 to 40": 27, "40 to 60": 23, "60 to 80": 18, "80 to 100": 4, "100 to 120": 6, "120 to 140": 3, "over 140": 4}, "percent_of_heat_by_branch": {"1": 15, "2": 18, "3": 14, "4": 9, "5": 15, "6": 3, "7 to 30": 26}, "modes_that_carry_the_most_heat": [{"branch": 3, "at": "q = (1/17, 0, 0)", "equivalent_wavevectors": 6, "frequency_cm-1": 23, "speed_km_per_s": 4.2, "lifetime_ps": 38, "percent_of_heat": 4.5}, {"branch": 2, "at": "q = (1/17, 0, 1/3)", "equivalent_wavevectors": 12, "frequency_cm-1": 20, "speed_km_per_s": 2.3, "lifetime_ps": 58, "percent_of_heat": 4.4}, {"branch": 5, "at": "q = (1/17, 0, 1/3)", "equivalent_wavevectors": 12, "frequency_cm-1": 33, "speed_km_per_s": 3.9, "lifetime_ps": 19, "percent_of_heat": 4.0}, {"branch": 2, "at": "q = (1/17, 0, 0)", "equivalent_wavevectors": 6, "frequency_cm-1": 13, "speed_km_per_s": 2.4, "lifetime_ps": 98, "percent_of_heat": 3.7}, {"branch": 5, "at": "q = (0, 0, 1/3)", "equivalent_wavevectors": 2, "frequency_cm-1": 26, "speed_km_per_s": 4.2, "lifetime_ps": 45, "percent_of_heat": 2.6}, {"branch": 1, "at": "q = (1/17, 0, 1/3)", "equivalent_wavevectors": 12, "frequency_cm-1": 19, "speed_km_per_s": 2.2, "lifetime_ps": 34, "percent_of_heat": 2.4}, {"branch": 1, "at": "q = (1/17, 0, 0)", "equivalent_wavevectors": 6, "frequency_cm-1": 12, "speed_km_per_s": 2.2, "lifetime_ps": 68, "percent_of_heat": 2.4}, {"branch": 5, "at": "q = (1/17, 1/17, 1/3)", "equivalent_wavevectors": 12, "frequency_cm-1": 45, "speed_km_per_s": 3.6, "lifetime_ps": 15, "percent_of_heat": 2.1}], "heat_capacity_weighted_anharmonic_linewidth_percent_of_frequency": 2.1, "cubic_forces_at_classical_thermal_displacements_percent_of_harmonic": 27, "four_phonon_percent_of_heat_carrying_phonons_scattering": 13, "tunnelling_percent_of_conductivity": 5}, "ground_state": {"method": "r²SCAN+rVV10", "program": "dft", "energy_above_hull_meV_per_atom": 0, "magnetic_order": "none"}, "notes_on_the_results": {"notes": ["In r²SCAN+rVV10 the crystal has no gap, or one of under 0.1 eV. Heat that electrons carry, which is most of a good metal's, is left out, and so is their scattering of phonons. In our test, InAs, InSb and black phosphorus, whose calculated gaps are under 0.1 eV, came within 13% of their measured conductivities. Cu, TiC and θ-TaN came within 15% of the lattice's part in published calculations that have that scattering, but W was 4 times as high. Al was about 2 to 3.5 times as high as published even without it. TiN, HfN, TaC and NbC, which were checked for their high values, were 4 to 9 times as high as published lattice parts.", "The conductivity would be 15% higher without four-phonon scattering, and 1% lower in the relaxation-time approximation.", "Our own correction for the longest sound waves, which phono3py's mesh samples poorly, gives 10% of the conductivity.", "The grains' walls are taken to scatter every phonon. The conductivity in grains includes 0.13 W/(m K) of tunnelling, which was calculated again with the walls' scattering added to the modes' widths. The values by axis within one grain include tunnelling.", "Tunnelling isn't calculated again for the mean values without four-phonon scattering and with one isotope of each element, but is held at 0.13 W/(m K).", "By the fitted force constants, the lowest optical mode at Γ is 32 cm⁻¹, moving the atoms mostly perpendicular to c, with 50% of its kinetic energy on In, 29% on As and 21% on Sr; and the lowest mode of the waves that double the cell, at A, is 20 cm⁻¹, moving the atoms mostly perpendicular to c, with 50% of its kinetic energy on In, 31% on As and 19% on Sr. Under 40 cm⁻¹ the fit can be off by tens of cm⁻¹, and can hide a weak instability. A mode can be low because its atoms are heavy, so these shares needn't show which atom is held most loosely.", "A separate calculation of its harmonic spectrum, by frozen waves, found no imaginary mode at its own wavevectors.", "The remaining notes are on the crystal's structure and ground state.", "Learned potentials relaxed some other structures of this formula and put them higher, and DFT didn't calculate them, so one may still be lower.", "In r²SCAN+rVV10, a gap as narrow as this crystal's is often half the real one, or less."]}, "run_times": {"this_property": ["Drawing of randomly displaced supercells: 1 s on 4 vCPUs (AMD EPYC).", "r²SCAN+rVV10 single point, 47 runs: from 17 s (30 atoms, 32 k-points) to 68 s (50 atoms, 24 k-points) on 16 vCPUs, summing to 31 min.", "r²SCAN+rVV10 single point, 22 runs: from 53 s (30 atoms, 36 k-points) to 4.7 min (50 atoms, 24 k-points) on 4 vCPUs, summing to 38 min.", "r²SCAN+rVV10 single point, 3 runs (24 k-points): from 3 s (40 atoms) to 4 s (50 atoms) on one H100 GPU, summing to 11 s.", "phono3py and FourPhonon, phonon Boltzmann transport with three-phonon scattering and randomly sampled four-phonon processes, after a fit of force constants to given forces (10 atoms, 867 three-phonon q-points): 2.6 min on 16 vCPUs (AMD EPYC).", "Together these used 11 vCPU-hours and 11 s of an H100."]}}